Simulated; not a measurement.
{"formula": "NaInO2", "space_group": "R-3m", "property": "the gap in a hybrid whose share of exact exchange follows the crystal's screening", "method": {"name": "a dielectric-dependent hybrid, starting from the crystal as relaxed in r²SCAN", "program": "dft", "run_in": "DD-r²SCANH with spin–orbit coupling", "in_general": "DD-r²SCANH is r²SCAN with a share 1/ε∞ of exact exchange at every range. Elements beyond Ni bring spin–orbit coupling, except beside some lanthanides. Zero-point motion, narrowing wide gaps by up to 1 eV, is omitted. Allowing for both, over 39 solids (Riemelmoser et al., 2026, Nat. Commun. 17, 8323) its mean error was 0.1 eV for gaps under 4.5 eV and 0.4 above. HSE06 rivals it only below 2 eV. The DFT code gives the permittivity and the levels, and our own scripts find the band edges among them.", "caveats": ["This hybrid has no fitted number, but its authors chose r²SCAN as its base by agreement with measured band gaps, and this crystal may have been among those compared."]}, "notes": ["The DFT code calculated the crystal as relaxed in r²SCAN, with no atom moved, in the dielectric-dependent hybrid DD-r²SCANH, which here is r²SCAN with 28.0% exact exchange at every range."], "structure": {"cell": {"a": 3.241, "c": 16.317}, "sites": [["Na", "3a", 0, 0, 0], ["In", "3b", 0, 0, 0.5], ["O", "6c", 0, 0, 0.2381]], "relaxed_in": "r²SCAN", "starting_structure": "a calculated one from the Materials Project"}, "values": {"band_gap_by_DD-r²SCANH_in_eV": 4.94, "excess_of_the_least_direct_gap_over_the_band_gap_by_DD-r²SCANH_in_eV": 0.09, "electronic_permittivity_by_r²SCAN": 3.58}, "notes_on_the_results": {"notes": ["That share is the inverse of the electronic permittivity, which by perturbation theory in r²SCAN is 3.58, the mean of the principal values 3.04, 3.84 and 3.84.", "Band gap in DD-r²SCANH, with spin–orbit coupling: 4.94 eV, indirect, from the zone-boundary point k = (0, 0, 1.5) to Γ. The least direct gap is 5.03 eV, at Γ. Without the coupling the band gap is the same. Here k is in the reciprocal axes of the conventional cell."]}, "run_times": {"this_calculation": ["r²SCAN DFPT permittivity and Born charges with their ground state (4 atoms, 338 k-points, further k-points of its own for the field's response): 7 s on 4 vCPUs (Intel Xeon 6975P-C).", "r²SCAN-based global hybrid single point with band energies (4 atoms, 196 k-points, bands at 3 k-points): 13 s on 16 vCPUs (AMD EPYC).", "r²SCAN+SOC single point with band energies (4 atoms, 108 k-points, with a search for the band edges over many further k-points): 4 s on 4 vCPUs (AMD EPYC).", "r²SCAN-based global hybrid+SOC single point (4 atoms, 196 k-points): 15 s on 16 vCPUs (AMD EPYC).", "Together these used 8.2 vCPU-minutes."]}}